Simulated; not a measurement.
{"formula": "Cs2Mg3Br8", "space_group": "C2/m", "property": "spin–orbit splittings at the band edges", "method": {"name": "r²SCAN with spin–orbit coupling", "program": "dft", "known_error": "In our tests on 11 semiconductors with no atom heavier than tellurium, r²SCAN's split-off energies were typically 5% under the measured ones (in Carrier and Wei, arXiv:cond-mat/0403409), while its gaps are usually too narrow, and its spin splittings have had only one test against measurement (Sakano et al., arXiv:1205.3005)."}, "notes": ["The bands, and so the gap, were made self-consistent with spin–orbit coupling, with no atom moved.", "The crystal has an inversion, which with time reversal keeps every level twofold, so no band's spins are split.", "The remaining notes are on the crystal's structure and ground state.", "The gap of a halide in r²SCAN+rVV10 is typically 25 to 35% too narrow, by our tests."], "values": {"r²SCAN_gap_without_the_coupling_eV": 4.5, "r²SCAN_gap_with_the_coupling_eV": 4.44, "valence_top_at": "Γ", "conduction_bottom_at": "Γ", "valence_spin_splitting_meV": 0, "valence_spin_splitting_coefficient_α_eV_Å": 0, "conduction_spin_splitting_meV": 0, "conduction_spin_splitting_coefficient_α_eV_Å": 0}, "structure": {"cell": {"a": 17.195, "b": 7.918, "c": 6.865, "beta": 106.37}, "sites": [["Cs", "4i", 0.2589, 0, 0.8299], ["Mg", "2a", 0, 0, 0], ["Mg", "4h", 0, 0.2607, 0.5], ["Br", "4i", 0.0905, 0, 0.3932], ["Br", "4i", 0.4013, 0, 0.5547], ["Br", "8j", 0.0867, 0.2363, 0.8859]], "relaxed_in": "r²SCAN+rVV10", "starting_structure": "a calculated one from the Alexandria database"}, "ground_state": {"method": "r²SCAN+rVV10", "program": "dft", "energy_above_hull_meV_per_atom": 70, "magnetic_order": "none"}, "notes_on_the_results": {"notes": ["Without the coupling, neither edge is a threefold level that lies clear of the other bands, so no split-off energy is given."]}, "run_times": {"this_property": ["r²SCAN single point, 2 runs (13 atoms): 12 s (24 k-points) and 23 s (84 k-points) on 4 vCPUs (Intel Xeon).", "r²SCAN single point with band energies (13 atoms, 24 k-points, bands at 65 k-points): 15 s on 16 vCPUs (Intel Xeon).", "r²SCAN single point with band energies (13 atoms, 24 k-points, bands at 21 k-points): 16 s on 4 vCPUs (Intel Xeon).", "r²SCAN+SOC single point with band energies (13 atoms, 24 k-points, with a search for the band edges over many further k-points): 21 s on 16 vCPUs (Intel Xeon).", "Together these used 13 vCPU-minutes."]}}